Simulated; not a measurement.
{"formula": "Sr2Pd6AlSi", "space_group": "C2/m", "property": "orbital make-up of the electronic states", "method": {"name": "r²SCAN, with Löwdin's projections of the states", "program": "our DFT code", "known_error": "In our tests on 61 crystals, our DFT code and VASP agreed within 0.05 eV on a centre and 1 point on a share nine times in ten, but another choice of orbitals often changes a share by 10 to 60% of itself, and typically moves a centre by 0.1 eV, or by 0.3 for an early metal's d and 0.7 for a metal's p."}, "notes": ["Our DFT code projects the states on free atoms' orbitals, made orthogonal by Löwdin's method, and our own script averages over energy, so counts and shares are approximate.", "A shell's centre is the mean energy of the middle 80% of its filled states, over all its element's atoms, and its marks are the means around their 10% and 90% points. Its count includes its share of the bonds, so a formally empty shell has one too.", "Energies are from the Fermi level, and states are counted down to −12 eV, or −17 for Al 3p and Si 3p. A shell may have gaps between its marks, so its centre is a mean and needn't be a level. Weight in a distant band can pull a mark far out, and the centre too.", "Densities of states are of both spins, and are converged to about 5%, except beside narrow peaks and in dips. Those at the Fermi level are averaged over about 0.1 eV, so beside a steep edge they take in its tail.", "The rest of the states lies in shells that aren't named, such as most elements' outer s, or in no orbital, as between the atoms. Most metals' empty p shells aren't projected on, so their neighbours' counts and shares take in part of that weight.", "The empty d shell of Sr is projected on for the shares, and not for the counts.", "The d shell of Sr is wide enough to take in part of the neighbours' states, so its weight at the Fermi level can be too high."], "structure": {"cell": {"a": 11.742, "b": 5.736, "c": 7.837, "beta": 129.1}, "sites": [["Sr", "4i", 0.2587, 0, 0.8044], ["Pd", "4i", 0.2504, 0, 0.3672], ["Pd", "8j", 0.0231, 0.2434, 0.287], ["Al", "2a", 0, 0, 0], ["Si", "2d", 0, 0.5, 0.5]], "relaxed_in": "r²SCAN", "starting_structure": "a calculated one from the Alexandria database"}, "values": {"filled_shells": {"Pd 4d": {"electrons_per_atom": 9.5, "centre_eV": -2.97, "lower_mark_eV": -4.6, "upper_mark_eV": -1.6}, "Al 3p": {"electrons_per_atom": 2.3, "centre_eV": -2.65, "lower_mark_eV": -5.0, "upper_mark_eV": -0.5}, "Si 3p": {"electrons_per_atom": 2.9, "centre_eV": -3.53, "lower_mark_eV": -5.8, "upper_mark_eV": -0.5}}, "states_at_the_fermi_level_per_eV_per_atom": 0.32, "mean_states_per_eV_per_atom_in_ranges_from_the_fermi_level": {"−1.5 to 0 eV": 0.43, "−0.3 to 0 eV": 0.25, "0 to 0.3 eV": 0.36, "0 to 1.5 eV": 0.37}, "shares_at_the_fermi_level_percent": {"Pd 4d": 31, "Si 3p": 17, "Al 3p": 13, "Sr 4d": 12, "the rest": 27}, "states_at_the_fermi_level_per_eV_per_atom_of_its_element": {"Sr 4d": 0.19, "Pd 4d": 0.16, "Al 3p": 0.41, "Si 3p": 0.54}}, "ground_state": {"method": "r²SCAN", "program": "our DFT code", "energy_above_hull_meV_per_atom": 90, "magnetic_order": "none"}, "notes_on_the_results": {"notes": ["Within 1.5 eV of the Fermi level the density of states, per eV and atom and averaged over about 0.1 eV, is highest (1.12) at the lower end of that range. Within 1.5 eV of the Fermi level it is lowest (0.24) at −0.20 eV."]}, "run_times": {"this_property": ["Our DFT code, r²SCAN single point with density of states, 2 runs (10 atoms, 8×8×8 k-mesh, 14×14×14 k-mesh for the density of states): 45 to 94 s each on 16 vCPUs.", "Of these, the runs added for the analysis of the shells (methods run: r²SCAN) used 12 vCPU-minutes.", "Of these, the runs added for the analysis of the Fermi level (methods run: r²SCAN) used 25 vCPU-minutes.", "A calculation may also rest on runs that weren't added for it."]}}